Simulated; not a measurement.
{"formula": "C19H16O3", "space_group": "P-1", "property": "spin–orbit splittings at the band edges", "method": {"name": "r²SCAN with spin–orbit coupling", "program": "dft", "known_error": "In our tests on 11 semiconductors with no atom heavier than tellurium, r²SCAN's split-off energies were typically 5% under the measured ones (in Carrier and Wei, arXiv:cond-mat/0403409), while its gaps are usually too narrow, and its spin splittings have had only one test against measurement (Sakano et al., arXiv:1205.3005)."}, "notes": ["The bands, and so the gap, were made self-consistent with spin–orbit coupling, with no atom moved.", "The crystal has an inversion, which with time reversal keeps every level twofold, so no band's spins are split."], "caution": "The crystal's structure or ground state is in some doubt; see the notes after the results.", "values": {"r²SCAN_gap_without_the_coupling_eV": 1.71, "r²SCAN_gap_with_the_coupling_eV": 1.71, "valence_top_at": "Γ", "conduction_bottom_at": "Γ", "valence_spin_splitting_meV": 0, "valence_spin_splitting_coefficient_α_eV_Å": 0, "conduction_spin_splitting_meV": 0, "conduction_spin_splitting_coefficient_α_eV_Å": 0}, "structure": {"cell": {"a": 8.878, "b": 8.585, "c": 10.025, "alpha": 106.52, "beta": 95.96, "gamma": 108.76}, "sites": [["C", "2i", -0.0006, 0.3236, 0.111], ["C", "2i", 0.0223, 0.0541, 0.3509], ["C", "2i", 0.0381, 0.1405, 0.7043], ["C", "2i", 0.0743, 0.7676, 0.2671], ["C", "2i", 0.1081, 0.4938, 0.224], ["C", "2i", 0.1242, 0.9016, 0.6282], ["C", "2i", 0.1388, 0.741, 0.5889], ["C", "2i", 0.2043, 0.2055, 0.7145], ["C", "2i", 0.2594, 0.0571, 0.6657], ["C", "2i", 0.2943, 0.7352, 0.5871], ["C", "2i", 0.3192, 0.3847, 0.7739], ["C", "2i", 0.3073, 0.4983, 0.9005], ["C", "2i", 0.326, 0.0897, 0.0347], ["C", "2i", 0.4135, 0.0521, 0.6638], ["C", "2i", 0.4295, 0.8888, 0.6236], ["C", "2i", 0.4489, 0.4467, 0.7101], ["C", "2i", 0.4202, 0.6668, 0.9614], ["C", "2i", 0.4509, 0.2707, 0.1022], ["C", "2i", 0.4399, 0.3831, 0.2296], ["H", "2i", 0.032, 0.6233, 0.5628], ["H", "2i", 0.0444, 0.6558, 0.986], ["H", "2i", 0.0667, 0.2366, 0.0847], ["H", "2i", 0.1068, 0.7413, 0.8521], ["H", "2i", 0.1542, 0.4728, 0.3201], ["H", "2i", 0.2122, 0.5654, 0.1885], ["H", "2i", 0.2187, 0.0923, -0.0283], ["H", "2i", 0.2099, 0.4509, 0.9523], ["H", "2i", 0.3096, 0.6104, 0.5605], ["H", "2i", 0.2847, 0.0314, 0.1145], ["H", "2i", 0.3721, 0.0048, 0.9613], ["H", "2i", 0.344, 0.3341, 0.2829], ["H", "2i", 0.4574, 0.3628, 0.6096], ["H", "2i", 0.4081, 0.7519, 0.0597], ["H", "2i", 0.4493, 0.1147, 0.3759], ["H", "2i", 0.522, 0.1688, 0.6941], ["O", "2i", 0.0124, 0.6008, 0.2637], ["O", "2i", 0.1613, 0.1587, 0.3759], ["O", "2i", 0.2103, 0.835, 0.2491]], "relaxed_in": "r²SCAN+rVV10", "starting_structure": "a measured one from the Crystallography Open Database"}, "ground_state": {"method": "r²SCAN+rVV10", "program": "dft", "energy_above_hull_meV_per_atom": 189, "magnetic_order": "none"}, "notes_on_the_results": {"notes": ["Without the coupling, neither edge is a threefold level that lies clear of the other bands, so no split-off energy is given.", "The remaining notes are on the crystal's structure and ground state.", "Its volume ends 10% smaller and its cell's c ends 8% shorter than in the measured structure from which it began. The calculation leaves out thermal and zero-point expansion.", "In our tests on crystals of molecules, so narrow a gap in r²SCAN+rVV10 was typically 25 to 40% narrower than HSE06's, which may itself be too narrow."]}, "run_times": {"this_property": ["r²SCAN single point, 2 runs (76 atoms): 12 s (18 k-points) and 28 s (72 k-points) on 16 vCPUs (Intel Xeon).", "r²SCAN single point with band energies, 2 runs (76 atoms, 18 k-points): 23 s (bands at 23 k-points) and 34 s (bands at 68 k-points) on 16 vCPUs (Intel Xeon).", "r²SCAN+SOC single point with band energies (76 atoms, 18 k-points, with a search for the band edges over many further k-points): 87 s on 16 vCPUs (Intel Xeon).", "Together these used 49 vCPU-minutes."]}}